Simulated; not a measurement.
{"formula": "SrLa5Bi6", "space_group": "C2/m", "property": "orbital make-up of the electronic states", "method": {"name": "r²SCAN+rVV10, with Löwdin's projections of the states", "program": "our DFT code", "known_error": "In our tests on 61 crystals, our DFT code and VASP agreed within 0.05 eV on a centre and 1 point on a share nine times in ten, but another choice of orbitals often changes a share by 10 to 60% of itself, and typically moves a centre by 0.1 eV, or by 0.3 for an early metal's d and 0.7 for a metal's p."}, "notes": ["Our DFT code projects the states on free atoms' orbitals, made orthogonal by Löwdin's method, and our own script averages over energy, so counts and shares are approximate.", "A shell's centre is the mean energy of the middle 80% of its filled states, over all its element's atoms, and its marks are the means around their 10% and 90% points. Its count includes its share of the bonds, so a formally empty shell has one too.", "Energies are from the Fermi level, and states are counted down to −12 eV, or −17 for La 5d, Bi 6s and Bi 6p. A shell may have gaps between its marks, so its centre is a mean and needn't be a level. Weight in a distant band can pull a mark far out, and the centre too.", "Densities of states are of both spins, and are converged to about 5%, except beside narrow peaks and in dips. Those at the Fermi level are averaged over about 0.1 eV, so beside a steep edge they take in its tail.", "The rest of the states lies in shells that aren't named, such as most elements' outer s, or in no orbital, as between the atoms. Most metals' empty p shells aren't projected on, so their neighbours' counts and shares take in part of that weight.", "The empty d shell of Sr is projected on for the shares, and not for the counts.", "The d shells of Sr and La are wide enough to take in part of the neighbours' states, so their weight in the filled states and at the Fermi level can be too high.", "The f shell of La is empty in the free atom, so its count is mixed in from other states, and its weight in the filled states and at the Fermi level depends much on the projection.", "These states are calculated without spin–orbit coupling, which would split Bi 6p."], "structure": {"cell": {"a": 8.144, "b": 14.103, "c": 8.145, "beta": 109.47}, "sites": [["Sr", "2a", 0, 0, 0], ["La", "2d", 0, 0.5, 0.5], ["La", "4g", 0, 0.3327, 0], ["La", "4h", 0, 0.1647, 0.5], ["Bi", "4i", 0.2555, 0, 0.7477], ["Bi", "8j", 0.2456, 0.3303, 0.7468]], "relaxed_in": "r²SCAN+rVV10", "starting_structure": "a calculated one from the Alexandria database"}, "values": {"filled_shells": {"La 5d": {"electrons_per_atom": 2.0, "centre_eV": null, "lower_mark_eV": null, "upper_mark_eV": -0.5}, "La 4f": {"electrons_per_atom": 0.1, "centre_eV": -0.68, "lower_mark_eV": -3.1, "upper_mark_eV": -0.1}, "Bi 6s": {"electrons_per_atom": 1.7, "centre_eV": -9.75, "lower_mark_eV": -10.0, "upper_mark_eV": -9.6}, "Bi 6p": {"electrons_per_atom": 3.9, "centre_eV": -1.2, "lower_mark_eV": -2.3, "upper_mark_eV": -0.3}}, "states_at_the_fermi_level_per_eV_per_atom": 0.39, "mean_states_per_eV_per_atom_in_ranges_from_the_fermi_level": {"−1.5 to 0 eV": 1.36, "−0.3 to 0 eV": 0.81, "0 to 0.3 eV": 0.22, "0 to 1.5 eV": 0.17}, "shares_at_the_fermi_level_percent": {"Bi 6p": 67, "La 5d": 17, "La 4f": 9, "Sr 4d": 4, "the rest": 2}, "states_at_the_fermi_level_per_eV_per_atom_of_its_element": {"Sr 4d": 0.18, "La 5d": 0.16, "La 4f": 0.086, "Bi 6s": 0.002, "Bi 6p": 0.53}}, "ground_state": {"method": "r²SCAN+rVV10", "program": "our DFT code", "energy_above_hull_meV_per_atom": 32, "magnetic_order": "none"}, "notes_on_the_results": {"notes": ["Part of La 5d lies far down, among the s bands, which pull its lower mark down to −6.9 eV, and can pull its centre too, which comes out at −1.47 eV, so neither is given as a value.", "Within 1.5 eV of the Fermi level the density of states, per eV and atom and averaged over about 0.1 eV, is highest (2.55) at −1.20 eV. It stays above half of that from −1.33 to −0.68 eV. Within 1.5 eV of the Fermi level it is lowest (0.027) at +0.60 eV.", "The remaining notes are on the crystal's structure and ground state.", "Spin–orbit coupling takes the ground state's density of states at the Fermi level from 0.39 to 0.26 per eV per atom."]}, "run_times": {"this_property": ["Our DFT code, r²SCAN+rVV10 single point with density of states, 2 runs (12 atoms, 180 k-points, 900-point k-mesh for the density of states): 81 to 84 s each on 16 vCPUs (AMD EPYC).", "Of these, the runs added for the analysis of the shells (methods run: r²SCAN+rVV10) used 22 vCPU-minutes.", "Of these, the runs added for the analysis of the Fermi level (methods run: r²SCAN+rVV10) used 22 vCPU-minutes.", "A calculation may also rest on runs that weren't added for it."]}}